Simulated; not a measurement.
{"material": "amorphous SiO₂/largely crystalline HfO₂ with an oxide layer of Sc, at 3.6×10¹⁴ cations/cm²", "family": "thinner and thicker dipole layers between amorphous silica and largely crystalline hafnia", "design": {"dopant": "Sc", "codopant": null, "share": 50, "cations": 4}, "added_cations_1e14_per_cm2": {"Sc": 3.63}, "method": "Learned potentials made this structure. NEP89 quenched the two films, and PET-MAD relaxed them, and then, with every mass set to 25 u, melted the middle of the stack at 5000 K, held it at 3200 K for 4.5 ps, cooled it to 1400 K in 9 ps and then to 100 K, and relaxed it. r²SCAN at 500 eV (PAW, Γ point, dipole correction) then relaxed it for up to 12 steps, towards 0.12 eV/Å. Atoms tagged 0 stayed where the potentials put them, and those tagged 2 moved as one body. The undoped stacks' and crystalline oxides' values were calculated beforehand in the DFT code, with the same PAW files. A threshold shift is the vacuum step of a blank, which is the same stack with a layer of HfO₂, less this stack's. The blank's layer has as many cations as this one. What HSE06 adds to the blank is taken from a blank with eight. No cell was tested for whether bonds still join the silica to the hafnia.", "check_against_measurements": "At this dose the method failed its check. With La, Al and Y, mean shifts from the blank were 0.165 V off, where predicting no shift gives 0.166, though the three came out in the measured order. From the stack with no layer, which wasn't the check's zero, they were 0.05 V off. The measured values were interpolated or scaled from other doses, and the other elements and quantities are unchecked at this one. Measured with Sc alone, in other stacks: −0.05 V for a whole film of its oxide, with fixed charge taken out (Adachi et al., ECS Transactions 11(4), 157, 2007).", "limits": "There is no silicon channel, gate metal or fixed charge, and the layer was put at the interface by hand. The potentials have no explicit long-range electrostatics. PET-MAD's energies favour large dipoles more than r²SCAN's do, so it probably exaggerates differences between layers. The slab's free faces can set its gap. The melt's height is fixed by an assumed volume for each oxide, which the added thickness mostly repeats.", "note": "This is one small glass. Its step scatters from glass to glass by 0.6 to 1.2 V, depending on the layer, so only the mean of many is a prediction. A state's shares are as the DFT code divides it among the atoms, and another division would give other shares.", "zero_of_the_shifts": "The blank only adds HfO₂ to HfO₂, which should shift nothing, yet its vacuum step lies 0.21 ± 0.05 V from that of the stack with no layer, for an unknown cause. So the zero of these shifts is unsure by about that much, and those from the blank were mostly more negative than the measured ones. This layer's mean shift is negative from the blank and positive from the stack with no layer, so the calculation doesn't show which way it moves a threshold.", "threshold_shift_of_all_cells_V": {"mean": -0.007, "standard_error": 0.067, "cells": 128, "mean_from_the_stack_with_no_layer": 0.206}, "r2SCAN": {"vacuum_step_hafnia_less_silica_eV": -1.408, "slab_gap_eV": 3.53, "highest_filled_state_shares": {"O": 0.95, "Si": 0.04, "Hf": 0.0, "Sc": 0.01}, "lowest_empty_state_shares": {"O": 0.38, "Si": 0.0, "Hf": 0.62, "Sc": 0.0}, "threshold_shift_V": 0.16, "largest_force_left_eV_per_angstrom": 0.111, "dopants": {"Sc": {"effective_coordination_number": 4.42, "oxygen_bond_angstrom": 2.028, "share_of_its_oxygens_on_Si": 0.62, "share_of_its_oxygens_on_Hf": 0.56}}, "Si_O_Si_bridges": 39, "oxygens_on_one_Si": 18, "O_O_bonds": 0}, "structure_from_the_learned_potentials": {"cell_angstrom": [10.5, 10.5, 28.0], "elements": "O O O O O O O O O O Si O O Si O Si O Si Si Si O O Si O Si Si O O O O O O O O O Si Si Si Si O O O O Si Si Si Si O O O O O O Si O Si Si Si O Si Si O O O Si O O O O O O O Hf O O Hf O O O Hf Hf O Hf O Hf Hf Hf Hf O Hf O O Hf O O O Hf Hf Hf O O O O O O O O O O O O Hf Hf O Hf Hf O O O Hf O O Hf O O O O O Hf O O O O O O Hf O O Hf O O O O Hf O O O Sc Sc Sc O Sc O O", "tags": "0000001010011001100101110011100000010111111100110101001010111010101111111112112222111122112121221122222111122212112212111111212121221221221122221111111111", "positions_angstrom": [[5.554, 1.892, 6.411], [6.562, 4.452, 5.903], [10.26, 9.547, 7.848], [0.335, 1.472, 8.967], [4.855, 10.169, 7.776], [3.696, 0.195, 5.435], [8.175, 7.964, 10.554], [0.95, 10.071, 5.522], [10.006, 7.351, 12.988], [6.982, 8.707, 7.876], [5.445, 3.518, 6.705], [4.976, 6.702, 14.061], [5.137, 1.76, 11.044], [2.313, 3.588, 6.339], [0.058, 5.784, 8.114], [3.614, 6.991, 9.804], [0.978, 5.037, 12.295], [0.138, 5.9, 6.5], [1.889, 1.726, 8.571], [4.948, 3.14, 16.906], [4.656, 7.613, 8.681], [2.58, 5.813, 9.168], [1.882, 8.356, 14.093], [6.442, 5.948, 10.057], [2.177, 0.62, 5.895], [10.296, 10.442, 9.177], [5.823, 4.597, 12.355], [3.432, 10.154, 10.953], [7.618, 3.605, 9.978], [8.821, 9.131, 5.818], [3.919, 3.954, 6.247], [5.776, 3.847, 8.295], [0.394, 7.495, 6.15], [2.238, 0.575, 7.503], [6.264, 9.827, 5.635], [7.359, 0.446, 13.516], [7.304, 8.705, 6.263], [3.637, 1.282, 11.165], [1.004, 6.097, 9.375], [6.45, 7.099, 12.309], [8.774, 10.416, 9.842], [4.172, 6.618, 11.248], [6.205, 3.404, 17.955], [1.997, 5.197, 13.533], [7.601, 5.665, 6.345], [6.919, 4.729, 9.099], [7.676, 9.499, 10.645], [6.005, 10.233, 14.284], [7.612, 5.646, 7.968], [1.706, 6.692, 14.278], [9.173, 5.46, 5.899], [1.986, 8.789, 12.568], [2.057, 3.175, 7.886], [10.387, 9.056, 6.306], [0.747, 9.884, 10.392], [5.102, 0.3, 6.291], [4.88, 5.854, 12.578], [5.566, 8.991, 8.641], [0.168, 6.466, 10.613], [2.098, 9.27, 11.015], [7.45, 6.624, 11.123], [7.103, 7.134, 5.808], [4.934, 4.256, 15.754], [1.957, 2.213, 5.472], [10.046, 5.917, 12.218], [1.336, 4.87, 5.989], [6.137, 9.537, 10.061], [8.575, 5.571, 11.586], [3.487, 5.043, 13.066], [2.368, 8.038, 9.986], [2.764, 1.834, 9.895], [7.5, 9.86, 12.251], [4.744, 10.118, 16.038], [5.544, 1.614, 16.508], [8.218, 7.109, 18.753], [1.292, 7.199, 21.033], [1.48, 7.048, 18.832], [8.107, 7.785, 15.163], [8.292, 5.834, 22.509], [10.043, 4.534, 22.138], [4.795, 1.95, 21.036], [4.795, 5.831, 22.505], [10.121, 6.06, 18.225], [8.329, 1.835, 18.965], [9.996, 2.893, 18.408], [7.54, 8.333, 17.1], [6.541, 9.783, 22.135], [6.545, 4.538, 22.136], [9.953, 5.196, 16.323], [6.53, 1.181, 18.372], [6.541, 8.31, 20.743], [1.692, 4.029, 14.643], [1.292, 1.948, 21.037], [0.943, 4.479, 18.436], [1.291, 8.639, 22.558], [8.29, 0.581, 22.512], [4.879, 6.253, 16.04], [10.056, 0.244, 15.818], [10.04, 9.785, 22.136], [3.043, 3.06, 20.751], [10.043, 3.06, 20.75], [8.289, 8.64, 22.555], [4.796, 3.39, 22.562], [1.111, 10.291, 17.274], [8.787, 9.808, 17.081], [4.822, 5.846, 18.522], [10.432, 7.561, 16.9], [4.789, 0.581, 22.508], [10.043, 8.31, 20.746], [3.042, 8.312, 20.746], [1.228, 1.917, 18.925], [8.292, 7.198, 21.03], [2.846, 5.289, 18.453], [6.783, 6.167, 16.806], [4.792, 7.199, 21.031], [3.044, 4.534, 22.138], [0.541, 1.621, 14.572], [1.293, 5.83, 22.506], [3.06, 8.821, 15.149], [6.841, 5.246, 18.532], [2.988, 6.49, 16.802], [8.594, 0.162, 14.498], [1.834, 8.445, 17.038], [3.476, 3.325, 17.662], [8.293, 3.391, 22.562], [6.224, 9.876, 17.608], [10.04, 5.782, 20.55], [8.73, 4.492, 18.605], [8.293, 1.948, 21.037], [5.646, 8.225, 15.948], [1.292, 3.388, 22.565], [3.035, 0.532, 20.551], [7.296, 1.955, 13.084], [3.042, 5.783, 20.551], [10.038, 0.532, 20.552], [2.779, 0.995, 18.072], [4.792, 8.639, 22.559], [6.54, 0.533, 20.551], [9.866, 6.848, 14.946], [4.668, 1.472, 18.982], [1.289, 0.58, 22.51], [6.544, 5.783, 20.548], [6.545, 3.061, 20.748], [3.041, 9.786, 22.136], [0.592, 8.893, 14.956], [9.707, 2.213, 16.598], [3.51, 9.559, 17.689], [6.506, 8.191, 13.962], [10.203, 3.593, 15.023], [2.4, 2.072, 14.367], [9.603, 5.097, 13.832], [6.558, 2.995, 11.564], [2.968, 1.628, 12.602], [3.18, 1.088, 16.016]]}, "structure_after_r2SCAN": {"cell_angstrom": [10.5, 10.5, 28.0], "elements": "O O O O O O O O O O Si O O Si O Si O Si Si Si O O Si O Si Si O O O O O O O O O Si Si Si Si O O O O Si Si Si Si O O O O O O Si O Si Si Si O Si Si O O O Si O O O O O O O Hf O O Hf O O O Hf Hf O Hf O Hf Hf Hf Hf O Hf O O Hf O O O Hf Hf Hf O O O O O O O O O O O O Hf Hf O Hf Hf O O O Hf O O Hf O O O O O Hf O O O O O O Hf O O Hf O O O O Hf O O O Sc Sc Sc O Sc O O", "tags": "0000001010011001100101110011100000010111111100110101001010111010101111111112112222111122112121221122222111122212112212111111212121221221221122221111111111", "positions_angstrom": [[5.554, 1.892, 6.411], [6.562, 4.452, 5.903], [10.26, 9.547, 7.848], [0.335, 1.472, 8.967], [4.855, 10.169, 7.776], [3.696, 0.195, 5.435], [8.173, 7.971, 10.512], [0.95, 10.071, 5.522], [9.989, 7.397, 12.932], [6.982, 8.707, 7.876], [5.445, 3.518, 6.705], [4.962, 6.75, 14.003], [5.167, 1.771, 11.033], [2.313, 3.588, 6.339], [0.058, 5.784, 8.114], [3.619, 7.0, 9.797], [0.986, 5.09, 12.251], [0.138, 5.9, 6.5], [1.889, 1.726, 8.571], [4.906, 3.21, 16.814], [4.656, 7.613, 8.681], [2.587, 5.823, 9.166], [1.879, 8.397, 14.046], [6.426, 5.948, 10.042], [2.177, 0.62, 5.895], [10.296, 10.442, 9.177], [5.813, 4.6, 12.338], [3.455, 10.181, 10.953], [7.637, 3.611, 9.967], [8.821, 9.131, 5.818], [3.919, 3.954, 6.247], [5.776, 3.847, 8.295], [0.394, 7.495, 6.15], [2.238, 0.575, 7.503], [6.264, 9.827, 5.635], [7.377, 0.462, 13.47], [7.304, 8.705, 6.263], [3.66, 1.307, 11.145], [1.009, 6.102, 9.363], [6.478, 7.087, 12.281], [8.776, 10.426, 9.838], [4.17, 6.648, 11.248], [6.159, 3.465, 17.869], [1.986, 5.248, 13.501], [7.601, 5.665, 6.345], [6.919, 4.729, 9.099], [7.676, 9.503, 10.618], [6.014, 10.295, 14.233], [7.612, 5.646, 7.968], [1.694, 6.74, 14.237], [9.173, 5.46, 5.899], [1.988, 8.814, 12.525], [2.057, 3.175, 7.886], [10.387, 9.056, 6.306], [0.761, 9.892, 10.374], [5.102, 0.3, 6.291], [4.876, 5.863, 12.559], [5.566, 8.991, 8.641], [0.188, 6.541, 10.587], [2.12, 9.298, 10.984], [7.459, 6.63, 11.08], [7.103, 7.134, 5.808], [4.894, 4.339, 15.676], [1.957, 2.213, 5.472], [10.048, 5.958, 12.165], [1.336, 4.87, 5.989], [6.134, 9.538, 10.056], [8.602, 5.581, 11.497], [3.48, 5.062, 13.056], [2.4, 8.073, 9.956], [2.772, 1.85, 9.888], [7.492, 9.858, 12.222], [4.715, 10.176, 15.956], [5.489, 1.683, 16.412], [8.176, 7.153, 18.675], [1.238, 7.214, 20.943], [1.433, 7.083, 18.756], [8.075, 7.826, 15.092], [8.238, 5.848, 22.419], [9.988, 4.549, 22.048], [4.74, 1.965, 20.946], [4.74, 5.846, 22.415], [10.072, 6.092, 18.141], [8.281, 1.879, 18.877], [9.954, 2.929, 18.329], [7.524, 8.405, 17.017], [6.486, 9.798, 22.045], [6.491, 4.552, 22.046], [9.896, 5.23, 16.247], [6.479, 1.25, 18.284], [6.487, 8.325, 20.653], [1.649, 4.094, 14.61], [1.237, 1.963, 20.947], [0.9, 4.515, 18.344], [1.237, 8.654, 22.468], [8.236, 0.596, 22.422], [4.847, 6.332, 15.988], [10.064, 0.295, 15.749], [9.986, 9.8, 22.046], [2.989, 3.075, 20.661], [9.988, 3.075, 20.66], [8.235, 8.655, 22.465], [4.742, 3.405, 22.472], [1.088, 10.317, 17.214], [8.782, 9.861, 17.004], [4.776, 5.905, 18.42], [10.393, 7.599, 16.827], [4.735, 0.596, 22.418], [9.988, 8.325, 20.656], [2.988, 8.326, 20.656], [1.181, 1.946, 18.837], [8.238, 7.213, 20.94], [2.794, 5.33, 18.361], [6.752, 6.226, 16.725], [4.737, 7.214, 20.941], [2.989, 4.549, 22.048], [0.524, 1.69, 14.5], [1.239, 5.844, 22.416], [3.058, 8.863, 15.09], [6.804, 5.3, 18.439], [2.939, 6.542, 16.729], [8.618, 0.149, 14.429], [1.809, 8.472, 16.979], [3.432, 3.381, 17.565], [8.239, 3.406, 22.472], [6.21, 9.955, 17.504], [9.985, 5.796, 20.46], [8.68, 4.528, 18.514], [8.238, 1.963, 20.947], [5.622, 8.289, 15.865], [1.238, 3.403, 22.475], [2.981, 0.547, 20.461], [7.366, 1.978, 13.055], [2.988, 5.798, 20.461], [9.984, 0.547, 20.462], [2.739, 1.025, 17.994], [4.738, 8.654, 22.469], [6.485, 0.548, 20.461], [9.834, 6.892, 14.881], [4.616, 1.518, 18.893], [1.235, 0.595, 22.42], [6.49, 5.798, 20.458], [6.491, 3.076, 20.658], [2.987, 9.801, 22.046], [0.59, 8.935, 14.908], [9.683, 2.248, 16.523], [3.493, 9.597, 17.612], [6.485, 8.24, 13.89], [10.157, 3.634, 14.944], [2.387, 2.153, 14.314], [9.581, 5.144, 13.753], [6.584, 3.009, 11.555], [2.994, 1.687, 12.571], [3.131, 1.127, 15.94]]}, "run_times": ["melt and quench of 2 cells with the learned potential PET-MAD, 64 runs (154 atoms): 1,883 to 4,346 s each on 4 vCPUs (AMD EPYC, Intel Xeon).", "r²SCAN relaxation, 128 runs (154 atoms): 101 to 874 s each on 16 vCPUs (AMD EPYC, Intel Xeon).", "HSE06 single point, 4 runs (154 atoms): 328 to 434 s each on 16 vCPUs (AMD EPYC)."]}